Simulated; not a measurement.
{"formula": "FeCoIr2Be2Si2", "space_group": "P-4m2", "property": "plasma frequency and Fermi velocity", "method": {"name": "r²SCAN", "program": "The DFT code and BoltzTraP2 26.3.1", "known_error": "In our tests on 28 metals, its plasma frequencies missed the measured ones by 13% in the median and were mostly too high, most of all in the magnets Fe and FeSn, at 1.7 and 2.6 times the measured."}, "notes": ["BoltzTraP2 interpolated the bands from 224 irreducible k-points. The sums over the Fermi surface are at 300 K, without spin–orbit coupling. The plasma frequency is Drude's, unscreened. All electrons are taken to have one mean free path λ, which isn't calculated. Correlations that make electrons heavier are left out.", "The remaining notes are on the crystal's structure and ground state.", "r²SCAN puts the magnetic metals Cr, Fe and Co too low in energy beside many of their compounds, so one that has been made can seem unstable, most of all where that element is among its competing phases."], "values": {"plasma_frequency_eV": 5.21, "rms_fermi_velocity_1e5_m_per_s": 8.16, "resistivity_times_mean_free_path_1e-16_ohm_m2": 15.3, "lowest_plasma_frequency_eV": 5.09, "highest_plasma_frequency_eV": 5.27, "resistivity_times_mean_free_path_along_best_axis_1e-16_ohm_m2": 15.0, "resistivity_times_mean_free_path_along_worst_axis_1e-16_ohm_m2": 16.0}, "structure": {"cell": {"a": 3.925, "c": 5.558}, "sites": [["Fe", "1a", 0, 0, 0], ["Co", "1c", 0.5, 0.5, 0.5], ["Ir", "1b", 0.5, 0.5, 0], ["Ir", "1d", 0, 0, 0.5], ["Be", "2g", 0, 0.5, 0.2441], ["Si", "2g", 0, 0.5, 0.7554]], "relaxed_in": "r²SCAN", "starting_structure": "a calculated one from the Open Quantum Materials Database"}, "ground_state": {"method": "r²SCAN", "program": "dft", "energy_above_hull_meV_per_atom": 9, "magnetic_order": "none"}, "notes_on_the_results": {"notes": ["The plasma frequency is 5.27 eV in the ab plane and 5.09 along c, with a root mean square of 5.21. On their own k-mesh, these sums have 0.17 states per eV and atom at the Fermi level.", "The resistivity times λ is 15.0 × 10⁻¹⁶ Ω m² in the ab plane and 16.0 along c, with a harmonic mean of 15.3."]}, "run_times": {"this_property": ["r²SCAN single point with band energies, 2 runs (8 atoms, 490 k-points): 8 s (bands at 100 k-points) and 13 s (bands at 224 k-points) on 4 vCPUs (AMD EPYC).", "r²SCAN single point with band energies (8 atoms, 490 k-points, bands at 320 k-points): 38 s on 16 vCPUs (Intel Xeon).", "BoltzTraP2, band interpolation and Boltzmann transport, 2 runs (8 atoms, 6 bands): 13 s (224 irreducible k-points) and 15 s (100 irreducible k-points) on 4 vCPUs (AMD EPYC).", "Together these used 13 vCPU-minutes."]}}